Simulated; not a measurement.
{"material": "I4/mmm ZrAl₃(001) on Fm-3m Cu(100)", "family": "joints between two conductors", "design": {"substrate": "Cu", "film": "ZrAl3", "fit": 1}, "method": "One abrupt interface between two stoichiometric slabs in vacuum, at 0 K, with the film strained to the substrate. Each crystal was relaxed beforehand in r²SCAN+rVV10 in VASP. The learned potential PET-MAD ranked its faces and endings, and with D3 chose the arrangement, and but for a ferromagnet set the film's thinning and inner displacements and each slab's far face, which DFT holds as they are. r²SCAN+rVV10 in our DFT code (PAW, 480 eV, dipole correction) relaxed up to 6 Å on each side of the interface, and the same atoms of each slab alone, for up to three pairs of endings. The values are those of the pair with the highest work of separation less what its two cuts cost in the potential.", "check_against_measurements": {"summary": "The works were compared with published values for 30 pairs. The 6 pairs of solid elements, whose values rest on estimated surface energies, were 0.27 J/m² off (root mean square), but the 24 of a metal on a carbide, nitride or boride, mostly measured as liquid drops and then raised by 28% (the median by which the solid metals' calculated surface energies exceed their liquids' measured surface tensions), were 1.3 J/m² too high on average, and their differences hardly beat predicting none (1.15 against 1.26 J/m²). The work functions of 41 faces, nearly all of elements, were 0.31 eV off, and 0.11 eV too low on average. Works between other compounds, and the distance, are unchecked. About a fifth of the library was added after this comparison: most of its magnets, ordered alloys and semimetals, every crystal of over 24 atoms, and those with Pr, Nd or a noble gas.", "properties": {"work of separation": {"bar": "missed, with an error in a change of 1.18 J/m², against a bar of 0.45 and 1.44 for predicting no change", "least_change_taken_as_resolved": "1.45 J/m²"}, "contact potential": {"bar": "missed, with an error in a change of 0.41 eV, against a bar of 0.30 and 0.82 for predicting no change", "least_change_taken_as_resolved": "0.45 eV"}}}, "warnings": ["Nothing tests whether the two crystals would react, or whether this interface could be grown. Other faces, endings or oxygen contents can give very different values."], "caution": "Some of these results are doubtful; see the notes after them.", "substrate": {"formula": "Cu", "space_group": "Fm-3m", "lattice_lengths_A": [3.569, 3.569, 3.569], "face": "(100)", "cells_in_the_ending": 1, "outer_planes_before_relaxing": "Cu, Cu at 1.8 Å", "bare_work_function_eV": 4.6}, "film": {"formula": "ZrAl3", "space_group": "I4/mmm", "lattice_lengths_A": [3.994, 3.994, 17.179], "face": "(001)", "cells_in_the_ending": 1, "outer_planes_before_relaxing": "Al₂, ZrAl at 2.2 Å", "bare_work_function_eV": 4.24}, "fit": "2 cells of ZrAl₃(001) on 5 of Cu(100), with [110] along [01-3], in 31.9 Å² and 67 atoms; the film is strained by −0.1% and −0.1% in the plane and +0.2% along its normal", "values": {"work_of_separation_J_per_m2": 3.31, "shortest_distance_across_A": 2.41, "contact_potential_eV": -0.37}, "standard_errors": {}, "definitions": {"work_of_separation_J_per_m2": "The energy to part the interface into two relaxed slabs, with the film still strained.", "shortest_distance_across_A": "The shortest distance between an atom of the substrate and one of the film.", "contact_potential_eV": "The film's work function less the substrate's, on the bare faces that join."}, "search": ["the learned potential PET-MAD, with D3's dispersion, relaxed 32 placings of 2 pairs of endings, and has a work of separation of 3.58 J/m² for this one", "ZrAl₃ ends, before relaxing and in one cell of its face, in Al₂, ZrAl at 2.2 Å"], "other_endings": ["in the same DFT with ZrAl₃ ending in ZrAl, Al₂ at 2.2 Å, which ranks 0.25 J/m² behind: contact potential −0.34 eV and work of separation 3.05 J/m²"], "bonding": "shortest distance across 2.41 Å (Al–Cu, the film's atom first); contacts within 1.17 times their covalent radii and 0.7 Å of both atoms' shortest: Al–Cu 37.7 per nm² at 2.41–2.64 Å", "structure": {"cell_A": [[2.524, 5.048, 0.0], [-5.048, 2.524, 0.0], [0.0, 0.0, 40.96]], "symbols": "Cu Cu Cu Cu Cu Cu Cu Cu Cu Cu Cu Cu Cu Cu Cu Cu Cu Cu Cu Cu Cu Cu Cu Cu Cu Cu Cu Cu Cu Cu Cu Cu Cu Cu Cu Al Zr Al Al Zr Al Al Al Al Zr Al Al Zr Al Al Al Al Zr Al Al Zr Al Al Al Al Zr Al Al Zr Al Al Al", "substrate_atoms": 35, "positions_from_the_learned_potential_A": [[-2.52, 2.52, 6.78], [-1.26, 3.78, 8.5], [-2.52, 2.52, 10.27], [-1.26, 3.79, 12.03], [-2.52, 2.52, 13.76], [-1.27, 3.75, 15.54], [-2.53, 2.53, 17.64], [-2.52, 5.05, 6.78], [-1.26, 6.31, 8.5], [-2.52, 5.05, 10.27], [-1.26, 6.31, 12.03], [-2.52, 5.05, 13.78], [-1.25, 6.34, 15.54], [-2.47, 5.07, 17.28], [-2.52, 7.57, 6.78], [-3.79, 3.78, 8.5], [-5.05, 2.52, 10.27], [-3.79, 3.79, 12.03], [-0.0, 0.01, 13.78], [-3.75, 3.77, 15.54], [-0.02, 0.04, 17.27], [0.0, 2.52, 6.78], [1.26, 3.78, 8.5], [0.0, 2.52, 10.27], [1.26, 3.79, 12.03], [0.01, 2.52, 13.78], [1.26, 3.78, 15.53], [0.02, 2.48, 17.28], [0.0, 5.05, 6.78], [-1.26, 1.26, 8.5], [0.0, 5.05, 10.27], [-1.26, 1.26, 12.03], [-0.01, 5.04, 13.79], [-1.29, 1.27, 15.54], [-0.04, 5.03, 17.27], [-2.52, 2.54, 34.18], [0.0, 1.28, 34.01], [-0.62, 3.17, 32.06], [0.64, 5.69, 32.06], [0.01, 1.27, 30.04], [-2.52, 2.54, 29.87], [-0.63, 3.17, 27.78], [0.63, 5.69, 27.78], [0.0, 1.27, 25.64], [-2.52, 2.54, 25.52], [0.61, 5.69, 23.5], [-0.63, 3.15, 23.5], [-2.53, 2.53, 21.4], [-0.0, 1.27, 21.52], [-1.45, 0.78, 19.24], [-0.78, 3.61, 19.24], [1.26, 3.8, 34.18], [-1.26, 5.06, 34.01], [-1.89, 6.96, 32.06], [-3.15, 4.43, 32.06], [-1.25, 5.06, 30.04], [1.27, 3.8, 29.87], [-1.89, 6.95, 27.78], [-3.15, 4.43, 27.78], [-1.26, 5.06, 25.64], [1.26, 3.8, 25.52], [-3.14, 4.43, 23.5], [-1.89, 6.97, 23.5], [1.26, 3.8, 21.45], [-1.26, 5.06, 21.52], [-3.61, 4.28, 19.25], [-1.75, 6.5, 19.25]], "relaxed_positions_A": [[-2.52, 2.52, 6.78], [-1.26, 3.78, 8.5], [-2.52, 2.52, 10.27], [-1.26, 3.79, 12.03], [-2.52, 2.52, 13.78], [-1.27, 3.75, 15.58], [-2.53, 2.53, 17.64], [-2.52, 5.05, 6.78], [-1.26, 6.31, 8.5], [-2.52, 5.05, 10.27], [-1.26, 6.31, 12.03], [-2.51, 5.06, 13.81], [-1.26, 6.35, 15.58], [-2.47, 5.06, 17.33], [-2.52, 7.57, 6.78], [-3.79, 3.78, 8.5], [-5.05, 2.52, 10.27], [-3.79, 3.79, 12.03], [-0.01, 0.01, 13.81], [-3.75, 3.78, 15.58], [-0.01, 0.05, 17.33], [0.0, 2.52, 6.78], [1.26, 3.78, 8.5], [0.0, 2.52, 10.27], [1.26, 3.79, 12.03], [0.01, 2.51, 13.81], [1.26, 3.79, 15.59], [0.01, 2.47, 17.33], [0.0, 5.05, 6.78], [-1.26, 1.26, 8.5], [0.0, 5.05, 10.27], [-1.26, 1.26, 12.03], [-0.01, 5.04, 13.81], [-1.3, 1.27, 15.58], [-0.05, 5.04, 17.33], [-2.53, 2.54, 34.29], [-0.0, 1.27, 34.12], [-0.63, 3.17, 32.16], [0.63, 5.69, 32.16], [0.0, 1.27, 30.15], [-2.52, 2.53, 29.98], [-0.63, 3.16, 27.89], [0.63, 5.69, 27.89], [-0.0, 1.27, 25.74], [-2.52, 2.53, 25.63], [0.61, 5.68, 23.58], [-0.63, 3.14, 23.58], [-2.53, 2.53, 21.49], [-0.0, 1.27, 21.58], [-1.46, 0.79, 19.31], [-0.78, 3.6, 19.31], [1.26, 3.8, 34.29], [-1.26, 5.06, 34.12], [-1.89, 6.95, 32.16], [-3.15, 4.43, 32.16], [-1.26, 5.06, 30.15], [1.27, 3.79, 29.98], [-1.89, 6.95, 27.89], [-3.16, 4.42, 27.89], [-1.26, 5.05, 25.74], [1.26, 3.79, 25.63], [-3.14, 4.43, 23.58], [-1.9, 6.97, 23.58], [1.26, 3.79, 21.5], [-1.26, 5.05, 21.58], [-3.59, 4.27, 19.31], [-1.74, 6.51, 19.31]], "largest_force_eV_per_A": 0.014}, "notes_on_the_results": {"known_limit": "Where a line on other endings gives only their values, their warnings weren't printed. Such an ending may have a field, charge in its bands, next to no gap or rearranged atoms, as about half of those in a test of junctions did. "}, "run_times": ["structure search with the learned potential PET-MAD and D3 (67 atoms): 96 s on 16 vCPUs (Intel Xeon).", "r²SCAN+rVV10 relaxation of a slab in our DFT code, 5 runs (32 to 67 atoms): 27 to 177 s each on 16 vCPUs (AMD EPYC, Intel Xeon).", "r²SCAN+rVV10 single point of a slab in our DFT code, 5 runs (32 to 67 atoms): 14 to 129 s each on 16 vCPUs (AMD EPYC, Intel Xeon)."]}